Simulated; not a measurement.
{"formula": "Li2CaSiO4", "space_group": "I-42m", "property": "Seebeck coefficient against doping and temperature", "of": {"carriers": "holes"}, "method": {"name": "Boltzmann equation at a constant relaxation time, on HSE06's bands with spin–orbit coupling, as our own script fitted them to its levels and r²SCAN's", "program": "The DFT code and BoltzTraP2 26.3.1", "known_error": "In our only tests with gaps over 1 eV in r²SCAN, on three oxides and TiCoSb, whose gaps reach 2.2 eV, it fell short of all 14 measured coefficients, typically by a third."}, "notes": ["BoltzTraP2 interpolated the bands from 119 k-points that symmetry leaves distinct, and misses further points near the edges by about 1 meV.", "Each mass is that of one parabolic band with as many holes and the same conductivity or Seebeck coefficient.", "The values without an axis are for grains of all orientations side by side.", "While one sign of carrier conducts, the coefficient depends on how the relaxation time changes with energy, and not on its length. The second set of values has scattering in proportion to the density of states, which in doped crystals missed measurements by more, nearly always falling short, and sometimes had the wrong sign.", "Doping only moves the Fermi level in the static crystal's bands, which is crude at 10²¹ per cm³. Phonon drag and polarons are left out, and whether the crystal can be so doped or so heated isn't calculated.", "The remaining notes are on the crystal's structure and ground state.", "The gap in r²SCAN is typically 20 to 30% too narrow, by our tests."], "caution": "Some of these results are doubtful; see the notes after them.", "values": {"net_doping_per_cm3": [1e+18, 1e+19, 1e+20, 1e+21], "seebeck_coefficient_microvolt_per_K": {"300 K": [622, 425, 238, 121], "600 K": [773, 575, 381, 211], "900 K": [848, 649, 452, 264]}, "seebeck_coefficient_with_scattering_by_density_of_states_microvolt_per_K": {"300 K": [542, 345, 160, 30], "600 K": [656, 458, 263, 98], "900 K": [736, 538, 342, 162]}, "seebeck_coefficient_by_axis_microvolt_per_K": {"a": {"300 K": [624, 427, 240, 119], "600 K": [769, 571, 376, 204], "900 K": [840, 642, 445, 256]}, "c": {"300 K": [618, 421, 235, 124], "600 K": [781, 584, 390, 224], "900 K": [860, 662, 465, 276]}}, "conductivity_over_relaxation_time_1e18_per_ohm_m_s": {"300 K": [0.01, 0.1, 0.99, 8.5], "600 K": [0.0083, 0.083, 0.82, 7.6], "900 K": [0.0069, 0.069, 0.68, 6.5]}, "conductivity_over_relaxation_time_by_axis_1e18_per_ohm_m_s": {"a": {"300 K": [0.01, 0.1, 0.97, 8.5], "600 K": [0.0081, 0.081, 0.8, 7.4], "900 K": [0.0065, 0.065, 0.65, 6.1]}, "c": {"300 K": [0.011, 0.11, 1.0, 8.5], "600 K": [0.0087, 0.087, 0.86, 8.1], "900 K": [0.0076, 0.076, 0.76, 7.3]}}, "fermi_level_below_the_valence_band_top_eV": {"300 K": [-0.12, -0.06, 0.01, 0.11], "600 K": [-0.31, -0.19, -0.07, 0.07], "900 K": [-0.54, -0.37, -0.19, 0.0]}, "conductivity_mass_in_electron_masses": {"300 K": [2.8, 2.8, 2.8, 3.3], "600 K": [3.4, 3.4, 3.4, 3.7], "900 K": [4.1, 4.1, 4.1, 4.3]}, "seebeck_mass_in_electron_masses": {"300 K": [2.7, 2.7, 2.9, 4.6], "600 K": [4.4, 4.4, 4.5, 5.3], "900 K": [5.2, 5.2, 5.2, 5.5]}, "highest_power_factor_over_relaxation_time_1e10_W_per_m_K2_s": {"300 K": 12, "600 K": 34, "900 K": 45}, "doping_at_that_power_factor_per_cm3": {"300 K": 1e+21, "600 K": 1e+21, "900 K": 1e+21}, "seebeck_coefficient_at_that_power_factor_microvolt_per_K": {"300 K": 121, "600 K": 211, "900 K": 264}, "gap_of_these_bands_eV": 7.23}, "structure": {"cell": {"a": 5.029, "c": 6.459}, "sites": [["Li", "4d", 0, 0.5, 0.25], ["Ca", "2a", 0, 0, 0], ["Si", "2b", 0, 0, 0.5], ["O", "8i", 0.1905, 0.1905, 0.3571]], "relaxed_in": "r²SCAN", "starting_structure": "a measured one from the Crystallography Open Database"}, "ground_state": {"method": "r²SCAN", "program": "dft", "energy_above_hull_meV_per_atom": 0, "magnetic_order": "none"}, "notes_on_the_results": {"notes": ["The bands are r²SCAN's, corrected by a fit to HSE06's own levels at 60 k-points. Near the edges the fit misses a point that is left out of it by about 4 meV, on average.", "The bands have a gap of 7.23 eV, against a gap of 6.22 eV in r²SCAN with spin–orbit coupling.", "Within 0.3 eV of their top, the valence bands have maxima at the zone-boundary point k = (0, 0, 1) (one valley), at the zone-boundary point k = (0.5, 0.5, 0) (2 valleys, 0.14 eV lower) and at the zone-boundary point k = (0, 0, 1) (one valley, shared by 2 bands, 0.25 eV lower). Here k is in the reciprocal axes of the conventional cell. Valleys with a barrier of under 15 meV between them count as one.", "The highest power factor is sought among the dopings of 10¹⁷ to 10²¹ per cm³ that give the coefficient the carriers' own sign, and leave the Fermi level within 0.5 eV of the gap. At 300, 600 and 900 K it is still rising at one of those limits."]}, "run_times": {"this_property": ["r²SCAN+SOC single point with band energies, 2 runs (8 atoms, 5×5×5 k-mesh): 8 s (bands at 59 k-points) and 15 s (bands at 84 k-points) on 16 vCPUs (Intel Xeon).", "r²SCAN+SOC single point with band energies, 2 runs (8 atoms, 5×5×5 k-mesh): 15 s (bands at 12 k-points) and 17 s (bands at 16 k-points) on 4 vCPUs (Intel Xeon).", "Gaussian-process model of a hybrid's correction to the bands, 3 runs: 1 to 2 s each on 4 vCPUs (AMD EPYC), summing to 5 s.", "HSE06+SOC single point with band energies, 2 runs (8 atoms, 75 k-points, light settings): 65 s (bands at 28 k-points) and 87 s (bands at 20 k-points) on 16 vCPUs (Intel Xeon).", "BoltzTraP2, band interpolation and Boltzmann transport (8 atoms, 16 bands, 119 irreducible k-points): 12 s on 4 vCPUs (AMD EPYC).", "BoltzTraP2, band interpolation and search for valleys (8 atoms, 16 bands, 119 irreducible k-points): 5 s on 4 vCPUs (AMD EPYC).", "Together these used 50 vCPU-minutes."]}}